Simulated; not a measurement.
{"formula": "Hg(NO3)(OH)", "space_group": "P2_1/c", "property": "point defect", "of": {"defect": "Li on Hg's site"}, "method": {"name": "r²SCAN+rVV10 supercell at one k-point, searched from several starting structures in PBEsol, relaxed in VASP, given its energies by single points in our DFT code, corrected for its size, and set against HSE06's band edges", "program": "VASP 6.6.1 for the supercells' structures, with our DFT code for their energies, our DFT code for the band edges and the permittivity, and pydefect 0.10.1 for the correction", "known_error": "Twenty-four acceptors' levels were 0.26 eV from measured ones on average, and mostly too deep, and localised holes were up to 0.8 eV too deep; formation energies were 0.5 eV off for Schottky and Frenkel pairs, nearly all in halides, and a like calculation of neutral oxygen vacancies was 0.8 eV off. All those tests but the oxygen vacancies' had VASP's energies for the supercells, and not our DFT code's. The cells weren't relaxed again in our DFT code, which would usually change the energies only slightly. A capture's relaxation and emission peak are more sensitive to that."}, "notes": ["Charges from +3 to −1 were calculated, in a supercell of 84 atoms whose images lie 9.7 Å apart. There, at one mean-value k-point, away from Γ, VASP relaxed 15 defect structures with PBEsol, and then, with r²SCAN+rVV10, the best at each charge that the defect held. A relaxation stops, often at its first step in the second functional, once it is predicted to gain under 4 meV more in the first or 8 meV in the second, and that gain is counted. One that runs out of steps may have up to 50 meV left. The size correction (after Kumagai and Oba) uses a static permittivity of 6.5 to 9.4 by axis.", "This Li has no valence electron left to give once the defect's charge is −1, so at +1 the further holes are on the host's atoms. Only the nearest neighbours are listed, so longer bonds may be left out. HSE06 often makes so wide a gap too narrow, by a few tenths of an eV or, in the widest, by over 2 eV, so levels may lie further from one edge or both than is given, and one just inside the true gap may be missed. The edges' error also passes into the formation energies of charged states, and of those with a shallow or localised carrier.", "The remaining notes are on the crystal's structure and ground state.", "The gap in r²SCAN+rVV10 is typically 20 to 30% too narrow, by our tests."], "caution": "Some of these results are doubtful; see the notes after them.", "values": {"host_band_gap_eV": 3.78, "stable_charges": [1, 0, -1], "transition_levels": [{"charges": "+1/0", "above_valence_band_eV": null, "below_conduction_band_eV": null}, {"charges": "0/-1", "above_valence_band_eV": 1.51, "below_conduction_band_eV": 2.28, "kind": "hole localised at the defect"}], "formation_energy_with_fermi_level_at_valence_band_top_eV": {"+1": null, "0": 1.37, "-1": 2.88}, "formation_energy_with_fermi_level_in_mid_gap_eV": 0.99, "growth_for_these_energies": {"chemical_potentials_from_elements_at_0_K_eV": {"Li": -3.92, "Hg": -0.74}, "in_equilibrium_with": ["N₂ gas at 1000 K and 1 bar", "solid H₂O from the Materials Project", "solid HgO from the Materials Project", "solid LiNO₃ from the Materials Project"]}, "unpaired_electrons": {"+1": null, "0": 1, "-1": 0}, "capture_of_a_carrier": {"charge_before": 0, "captures": "electron", "zero_phonon_line_eV": 2.28, "relaxation_energy_eV": 1.17, "mean_phonon_energy_meV": 62, "huang_rhys_factor": null, "classical_barrier_to_nonradiative_capture_eV": 0.26, "emission_peak_if_radiative_eV": 1.11, "emission_width_at_300_K_eV": 0.7}}, "structure": {"cell": {"a": 6.517, "b": 7.163, "c": 7.621, "beta": 114.42}, "sites": [["Hg", "4e", 0.004, 0.1311, 0.2725], ["N", "4e", 0.4135, 0.159, 0.0811], ["H", "4e", 0.2754, 0.6358, 0.9502], ["O", "4e", 0.1095, 0.6305, 0.9024], ["O", "4e", 0.213, 0.1049, 0.0384], ["O", "4e", 0.4266, 0.5722, 0.2977], ["O", "4e", 0.4434, 0.2005, 0.4961]], "relaxed_in": "r²SCAN+rVV10", "starting_structure": "a calculated one from the Materials Project"}, "ground_state": {"method": "r²SCAN+rVV10", "program": "our DFT code", "energy_above_hull_meV_per_atom": 0, "magnetic_order": "none"}, "notes_on_the_results": {"notes": ["Aligned by the mean electrostatic potential, HSE06's valence-band top lies 0.87 eV below r²SCAN+rVV10's, and its conduction-band bottom 0.54 eV above r²SCAN+rVV10's, whose gap is 2.37 eV with the supercell's settings. These values leave out spin–orbit coupling, which narrows the ground state's gap by 0.03 eV. Unless it is said below, a deep level stays put while those edges move, so its depth changes by that edge's shift.", "The formation energies and levels are from single points in our DFT code with r²SCAN+rVV10, at the same k-point, on the structures that VASP relaxed: the perfect cell's and the defect's at charges of +1, 0 and −1, and also as the trapped hole distorts it. The elements' energies are our DFT code's too, as the chemical potentials are. The structures, the spins, the orbitals that decide which states count and the relaxation that follows a capture are VASP's. So are r²SCAN's own gap and band edges above, and the energy by which the perfect crystal traps a carrier, which therefore compares only roughly with the energies here.", "The level (+1/0) isn't settled, since if the localised hole comes out too deep, it comes out too near the valence band. At the level (0/−1) the hole is localised on and around one O (one with 1 N neighbour). Its energy is taken from the orbital that it empties, in the distorted cell with that orbital filled, since r²SCAN would spread it out, and moves with the valence-band top from r²SCAN to HSE06.", "At a charge of −1, it has 5 O at 2.00 to 2.29 Å and 1 H at 2.47 Å, where Hg had 2 O at 2.10 Å and 1 H at 2.54 Å, and lies 0.6 Å off the site. At a charge of +1, it has 4 O at 1.90 to 2.13 Å and 1 H at 2.33 Å, where Hg had 2 O at 2.10 Å and 1 H at 2.54 Å (of which 1 O is now 3.32 Å away), and lies 0.7 Å off the site, and 2 O atoms have moved 1.0 to 1.3 Å off their sites, and two O have formed a bond of 1.42 Å. At a charge of 0 the defect has the localised hole. 39% of its orbital is on one O, with 58% in all on two more O nearby. The first O's bond to N, of 1.26 Å, shortens by 0.02 Å.", "By these energies the crystal can't form from H₂, N₂ and O₂ at 1000 K and 1 bar (−0.71 eV for H, −1.03 eV for N and −1.10 eV for O), so the growth that needs the least of those gases is taken, whether or not it is the best.", "At a charge of 0 the defect can capture an electron from the conduction-band bottom, which frees 2.28 eV. The atoms then move, by 7.5 amu^½ Å in mass-weighted distance, and give 1.17 eV to phonons, so the emission peaks at 1.11 eV. Of that relaxation, 0.39 eV is the correction for the cell's size, mostly for the ions' polarisation beyond it. The motion and its forces are only those within the cell. By the forces that set off that motion, the phonons' mean energy is 62 meV, and so the Huang–Rhys factor is 19. That makes the band 0.63 eV wide at half its height in the cold, and 0.70 eV at 300 K. The two states' parabolas cross 0.26 eV up, which is the classical barrier to capture without light. Any error in HSE06's gap passes into these energies. Stiff modes rule the phonons' mean energy, and far softer ones the atoms' motion, so that Huang–Rhys factor can't be trusted. In our tests in GaN, this method's emission peaks were 0.15 to 0.9 eV too low.", "By this method a hole also traps itself in the perfect crystal, by 0.84 eV, so no more than the rest of its depth binds it to the defect.", "With the Fermi level less than 0.90 eV below the conduction-band bottom its energy is below zero, so it would form until it had pushed the Fermi level back.", "With two or more holes, this defect may have a lower structure than the search found, since two O atoms can then bond, and not every pair was tried. So the values that this is likeliest to change aren't given, and the others are for the structures that were found.", "At one or more charges, the potentials at the distant atoms, on which the correction for the supercell's size is aligned, disagree among themselves. So that correction is unusually uncertain there, and the values that it's likeliest to spoil aren't given."]}, "run_times": {"this_property": ["Our DFT code, r²SCAN single point (28 atoms, 36 k-points): 7 s on 4 vCPUs (AMD EPYC 9R45).", "Our DFT code, r²SCAN single point (28 atoms, 120 k-points): 10 s on 16 vCPUs (AMD EPYC).", "Our DFT code, r²SCAN single point with band energies, 2 runs (28 atoms, 36 k-points): 8 s (bands at 16 k-points) and 14 s (bands at 92 k-points) on 16 vCPUs (AMD EPYC).", "Our DFT code, HSE06 single point with band energies (28 atoms, 36 k-points, bands at 1 k-point): 3.2 min on 16 vCPUs (Intel Xeon).", "Our DFT code, r²SCAN single point with band energies (28 atoms, 60 k-points, bands at 4 k-points): 12 s on 16 vCPUs (Intel Xeon).", "Our DFT code, r²SCAN DFPT Γ-point phonons, permittivity and Born charges with their ground state (28 atoms, 48 k-points, further k-points of its own for the field's response): 1.9 min on 16 vCPUs (Intel Xeon).", "pydefect, finite-size charge corrections, 24 runs: 2 to 5 s each on 4 vCPUs, summing to 63 s.", "Our DFT code, r²SCAN+rVV10 single point, 5 runs (84 atoms, 1 k-point): from 13 s (charged cell) to 30 s (spin-polarised) on 4 vCPUs (Intel Xeon), summing to 95 s.", "Our DFT code, r²SCAN+rVV10 single point with band energies, 2 runs (28 atoms, 60 k-points): 22 s (bands at 13 k-points) and 44 s (bands at 4 k-points) on 4 vCPUs (Intel Xeon).", "Its runs, timed or not, include those on the perfect crystal, and any on an element, but not those behind its hull of competing phases."]}}